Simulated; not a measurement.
{"material": "amorphous Hf₄₉Sc₂₄Ta₁₉Mg₈ oxide", "family": "amorphous high-κ oxides", "design": {"base": "Hf", "second": "Sc", "second_percent": 24, "third": "Ta", "third_percent": 19, "fourth": "Mg", "fourth_percent": 8, "nitrogen": 0}, "nominal_atomic_percent": {"Hf": 16.93, "Mg": 2.76, "O": 65.46, "Sc": 8.29, "Ta": 6.56}, "method": "One cell of this glass, which learned potentials quenched from the melt and DFT then relaxed. One cell's values scatter about the glass's. Springs kept the hot anions from pairing. So fast a quench leaves more disorder than a real glass has, and the composition may really crystallise or unmix. VASP then calculated the cells in r²SCAN+rVV10 at one k-point, without spin. A cell counts as relaxed if no force is over 0.15 eV/Å. A learned potential proposes how the ions follow a strain or a field, and directions in which it slides are pinned. That can leave one cell's modulus a fifth too high. The moduli are Voigt's averages, an upper bound. Neighbours are counted within 1.32 times the cation's usual distance to its three nearest anions, and their means are over the cations. The mean bond length averages each kind of bond's median. The formation energy is from the elements' crystals and molecules, whose runs had their own cutoff and k-meshes, with no correction. The electrons' responses are plain r²SCAN's. The spectrum is of independent electrons on a finer mesh, with the empty bands raised by HSE06's shift. Tauc's line is fitted where α is 30,000 to 200,000 per cm, and no gap is given where it ends well below the cells' lowest transitions. The index is at 633 nm, from ε∞ in a finite field, with that spectrum's dispersion.", "check_against_measurements": {"summary": "Against measurements on dense films and bulk glasses of oxides and oxynitrides, this method's mean error, and its root-mean-square error in a change, were: density 1% low and 5% (45 cases); Young's modulus 18% low and 21% (29 cases); index 1% high and 3% (34 cases); dielectric constant κ 3% low and 37% (76 cases); Tauc gap 13% low and 23% (31 cases, and 1 with no value). Over amorphous materials of all sorts, they were 1% high and 2% for 50 bond lengths, and 1% high and 13% for 53 coordination numbers. No formation energy or thermal conductivity was compared.", "properties": {"density": {"bar": "met", "least_change_taken_as_resolved": "12%"}, "Young's modulus": {"bar": "missed, with an error in a change of 21% (23% among films), against a bar of 11% and 64% for predicting no change", "least_change_taken_as_resolved": "26%"}, "refractive index": {"bar": "missed, with an error in a change of 4.1% among films, against a bar of 3.5% and 19% for predicting no change", "least_change_taken_as_resolved": "7%"}, "dielectric constant κ": {"bar": "missed, with an error in a change of 37% (45% among films), against a bar of 15% and 90% for predicting no change", "least_change_taken_as_resolved": "57%"}, "Tauc gap": {"bar": "missed, with an error in a change of 23%, against a bar of 9% and 39% for predicting no change", "least_change_taken_as_resolved": "26%"}, "mean bond length": {"bar": "missed, with an error in a change of 2.7% among films, against a bar of 2% and 22% for predicting no change", "least_change_taken_as_resolved": "4%"}, "mean coordination number": {"bar": "missed, with an error in a change of 13% (15% among films), against a bar of 10% and 69% for predicting no change", "least_change_taken_as_resolved": "17%"}}}, "atoms_in_the_cell": {"Hf": 17, "Mg": 2, "O": 67, "Sc": 9, "Ta": 7}, "density_g_per_cm3": 7.574, "youngs_modulus_gpa": 130.485, "mean_coordination": 6.086, "mean_bond_length_angstrom": 2.088, "formation_energy_ev_per_atom": -3.561, "static_dielectric_constant": 19.482, "refractive_index": 2.073, "tauc_gap_ev": 5.162, "bulk_modulus_gpa": 104.956, "shear_modulus_gpa": 50.466, "electronic_dielectric_constant": 4.159, "hse06_gap_between_levels_at_gamma_ev": 5.004, "failures": [], "structure_from_the_learned_potential": {"cubic_cell_side_angstrom": 10.937, "positions_angstrom": {"Hf": [[3.788, 2.799, 0.194], [10.358, 5.769, 0.601], [9.375, 2.652, 1.159], [4.985, 10.606, 9.666], [8.589, 6.87, 6.043], [5.386, 6.896, 3.867], [8.618, 3.896, 7.547], [6.186, 8.562, 0.661], [10.922, 0.023, 9.09], [5.451, 4.704, 6.724], [7.956, 10.137, 8.129], [9.926, 8.848, 0.431], [0.094, 6.604, 3.909], [8.386, 3.973, 4.203], [6.706, 2.547, 9.82], [5.131, 2.562, 3.588], [2.834, 9.125, 3.843]], "Mg": [[0.987, 3.463, 2.45], [6.617, 0.855, 1.852]], "O": [[6.97, 10.661, 6.357], [2.771, 10.41, 9.402], [4.913, 2.047, 1.673], [3.304, 7.206, 3.203], [6.632, 0.654, 8.736], [2.518, 7.68, 8.857], [10.466, 0.07, 5.069], [8.898, 2.749, 5.765], [9.479, 0.502, 7.712], [3.988, 1.009, 6.772], [9.884, 7.158, 2.088], [0.995, 5.708, 2.225], [5.587, 3.908, 10.779], [8.105, 10.011, 3.649], [8.871, 5.838, 7.939], [0.103, 1.449, 2.211], [8.512, 3.402, 9.453], [1.108, 2.789, 5.469], [1.221, 0.835, 7.628], [7.249, 6.114, 3.058], [2.483, 1.276, 0.722], [6.801, 3.541, 2.991], [4.854, 5.522, 2.248], [8.088, 8.904, 1.187], [4.667, 5.631, 5.19], [2.297, 0.089, 3.35], [7.679, 1.812, 0.45], [7.448, 5.018, 5.972], [4.486, 9.573, 7.803], [0.326, 9.168, 8.114], [5.757, 0.683, 3.827], [2.267, 3.206, 9.639], [6.575, 6.671, 0.022], [3.495, 4.147, 7.037], [8.431, 8.277, 7.552], [9.235, 10.01, 9.858], [4.679, 1.654, 9.729], [9.587, 5.507, 4.785], [9.575, 8.064, 4.628], [5.804, 6.283, 8.039], [10.613, 1.741, 10.254], [6.997, 7.765, 5.017], [0.137, 3.795, 0.599], [5.977, 8.481, 2.616], [9.92, 3.664, 2.963], [2.998, 6.78, 0.321], [0.743, 10.081, 10.867], [10.77, 7.097, 6.573], [10.622, 3.276, 7.804], [3.268, 3.31, 3.934], [8.52, 1.477, 2.76], [10.546, 9.903, 2.184], [2.724, 4.004, 1.451], [4.56, 8.797, 4.765], [8.666, 4.645, 0.876], [6.601, 8.911, 9.361], [0.627, 7.613, 10.845], [9.286, 7.164, 10.236], [4.331, 8.681, 10.452], [6.591, 3.202, 7.812], [2.493, 9.27, 1.554], [5.832, 10.564, 0.523], [1.091, 8.295, 4.25], [0.209, 5.336, 9.588], [5.662, 2.965, 5.51], [2.208, 9.701, 5.927], [1.566, 5.506, 4.845]], "Sc": [[6.29, 9.83, 4.66], [7.523, 6.99, 9.156], [5.952, 1.432, 6.744], [10.637, 1.719, 6.366], [6.667, 5.053, 1.34], [10.758, 7.134, 8.555], [4.496, 7.742, 8.583], [0.178, 8.984, 5.989], [8.175, 7.944, 3.073]], "Ta": [[2.993, 5.864, 1.856], [2.285, 8.613, 10.514], [2.462, 4.022, 5.459], [2.837, 10.672, 7.384], [1.487, 0.113, 1.668], [0.48, 3.417, 9.578], [9.626, 0.1, 3.393]]}}, "structure_relaxed_by_dft": {"cubic_cell_side_angstrom": 10.85, "positions_angstrom": {"Hf": [[3.689, 2.724, 0.156], [10.229, 5.666, 0.657], [8.906, 2.838, 1.36], [4.966, 10.495, 9.455], [8.496, 6.956, 6.051], [5.292, 6.891, 4.102], [8.608, 3.992, 7.485], [6.108, 8.511, 0.574], [0.457, 10.792, 8.856], [5.343, 4.806, 6.842], [8.078, 10.2, 8.156], [9.882, 8.751, 0.334], [0.004, 6.485, 4.067], [7.962, 4.158, 4.278], [6.613, 2.535, 9.669], [5.06, 2.846, 3.414], [2.793, 9.012, 3.734]], "Mg": [[0.696, 3.211, 2.737], [6.47, 0.86, 1.819]], "O": [[7.215, 10.728, 6.293], [2.786, 10.657, 8.893], [4.759, 1.937, 1.717], [3.283, 6.971, 3.397], [6.648, 0.694, 8.663], [2.276, 7.39, 8.845], [10.306, 0.027, 4.926], [8.498, 2.697, 5.83], [9.67, 0.483, 7.598], [4.348, 1.175, 6.462], [9.706, 6.876, 2.24], [0.97, 5.43, 2.505], [5.472, 3.873, 10.754], [7.916, 9.858, 3.457], [8.902, 5.914, 7.927], [0.069, 1.308, 2.196], [8.554, 3.304, 9.318], [0.83, 2.724, 4.906], [1.34, 0.907, 7.127], [7.15, 5.882, 3.378], [2.492, 1.105, 0.545], [6.917, 3.394, 2.598], [4.788, 5.053, 2.676], [8.04, 8.813, 1.122], [4.512, 6.444, 5.958], [2.302, 0.085, 3.237], [7.515, 1.74, 0.381], [7.278, 5.262, 6.131], [4.521, 9.477, 7.541], [0.361, 9.007, 7.913], [5.873, 1.058, 4.112], [2.222, 3.315, 9.615], [6.534, 6.623, 0.005], [3.462, 4.01, 6.988], [8.332, 8.318, 7.521], [9.445, 10.009, 9.742], [4.674, 1.641, 9.644], [9.451, 5.362, 5.02], [9.431, 8.026, 4.552], [5.664, 6.245, 8.268], [0.015, 1.558, 9.958], [6.902, 7.861, 5.02], [10.728, 3.633, 0.637], [5.901, 7.933, 2.443], [9.567, 3.662, 3.091], [3.112, 6.445, 0.614], [1.045, 9.729, 10.636], [10.701, 7.08, 6.39], [10.655, 3.364, 7.585], [3.272, 3.584, 4.143], [8.373, 1.324, 2.705], [10.545, 9.699, 2.062], [2.589, 3.701, 1.614], [4.622, 8.915, 4.477], [8.395, 4.747, 0.81], [6.702, 9.003, 9.389], [0.666, 7.337, 0.327], [9.283, 7.116, 10.151], [4.244, 8.531, 10.152], [6.522, 3.293, 7.712], [2.593, 9.062, 1.606], [5.567, 10.455, 0.543], [1.038, 8.193, 4.138], [0.176, 5.287, 9.584], [5.903, 3.536, 5.16], [2.302, 9.585, 5.76], [1.526, 5.502, 5.16]], "Sc": [[6.355, 9.899, 4.744], [7.458, 7.04, 9.098], [6.357, 1.702, 6.192], [10.433, 1.704, 6.186], [6.459, 5.099, 1.312], [10.813, 7.004, 8.376], [4.151, 7.547, 7.896], [0.224, 9.011, 5.864], [8.036, 7.793, 3.004]], "Ta": [[2.92, 5.498, 2.182], [2.371, 8.103, 10.654], [2.178, 3.877, 5.589], [3.063, 10.815, 6.991], [1.478, 0.015, 1.561], [0.405, 3.346, 9.502], [9.532, 10.837, 3.229]]}}, "run_times": ["melt and quench on the learned potential PET-MAD-S 1.6 (with VASP's single points, to correct its pressure), 6 runs (98 to 104 atoms): 3,811 to 5,250 s each on 4 vCPUs (Intel Xeon).", "r²SCAN+rVV10 relaxation in VASP, 6 runs (98 to 104 atoms): 355 to 13,404 s each on 16 vCPUs (AMD EPYC, Intel Xeon).", "r²SCAN response to a field in VASP, 4 runs (98 to 104 atoms): 1,681 to 2,624 s each on 16 vCPUs (AMD EPYC).", "r²SCAN+rVV10 force constants in VASP, 4 runs (98 to 104 atoms): 733 to 1,282 s each on 16 vCPUs (AMD EPYC, Intel Xeon).", "r²SCAN+rVV10 elastic constants in VASP, 5 runs (98 to 104 atoms): 1,043 to 1,859 s each on 16 vCPUs (AMD EPYC, Intel Xeon).", "HSE06 levels in VASP, 4 runs (98 to 104 atoms): 241 to 282 s each on 16 vCPUs (AMD EPYC, Intel Xeon).", "r²SCAN optical spectrum in VASP, 4 runs (98 to 104 atoms): 814 to 1,038 s each on 16 vCPUs (AMD EPYC).", "r²SCAN+rVV10 elastic constants in VASP, with no result: 1,773 s on 16 vCPUs (AMD EPYC)."]}